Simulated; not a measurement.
{"formula": "TaNbMn2", "space_group": "P4/mmm", "property": "plasma frequency and Fermi velocity", "method": {"name": "r²SCAN", "program": "The DFT code and BoltzTraP2 26.3.1", "known_error": "In our tests on 28 metals, its plasma frequencies missed the measured ones by 13% in the median and were mostly too high, most of all in the magnets Fe and FeSn, at 1.7 and 2.6 times the measured."}, "notes": ["BoltzTraP2 interpolated the bands from 5566 irreducible k-points. The sums over the Fermi surface are at 300 K, without spin–orbit coupling. The plasma frequency is Drude's, unscreened. All electrons are taken to have one mean free path λ, which isn't calculated. Correlations that make electrons heavier are left out."], "structure": {"cell": {"a": 3.047, "c": 6.098}, "sites": [["Ta", "1a", 0, 0, 0], ["Nb", "1b", 0, 0, 0.5], ["Mn", "2h", 0.5, 0.5, 0.2495]], "relaxed_in": "r²SCAN", "starting_structure": "a calculated one from the Alexandria database"}, "values": {"plasma_frequency_eV": 4.84, "rms_fermi_velocity_1e5_m_per_s": 7.05, "resistivity_times_mean_free_path_1e-16_ohm_m2": 15.2, "lowest_plasma_frequency_eV": 4.81, "highest_plasma_frequency_eV": 4.89, "resistivity_times_mean_free_path_along_best_axis_1e-16_ohm_m2": 14.9, "resistivity_times_mean_free_path_along_worst_axis_1e-16_ohm_m2": 15.3}, "ground_state": {"method": "r²SCAN", "program": "dft", "energy_above_hull_meV_per_atom": 32, "magnetic_order": "none"}, "notes_on_the_results": {"notes": ["The plasma frequency is 4.81 eV in the ab plane and 4.89 along c, with a root mean square of 4.84. On their own k-mesh, these sums have 0.26 states per eV and atom at the Fermi level.", "The resistivity times λ is 15.3 × 10⁻¹⁶ Ω m² in the ab plane and 14.9 along c, with a harmonic mean of 15.2."]}, "run_times": {"this_property": ["r²SCAN single point with band energies, 7 runs (4 atoms, 810 k-points): from 8 s (bands at 126 k-points) to 12 s (bands at 792 k-points) on 4 vCPUs (AMD EPYC), summing to 68 s.", "r²SCAN single point with band energies, 4 runs (4 atoms, 810 k-points): from 9 s (bands at 1,856 k-points) to 10 s (bands at 1,855 k-points) on 16 vCPUs (AMD EPYC), summing to 39 s.", "BoltzTraP2, band interpolation and Boltzmann transport, 4 runs (4 atoms, 4 bands): from 5 s (126 irreducible k-points) to 30 s (2,048 irreducible k-points) on 4 vCPUs (AMD EPYC), summing to 52 s.", "BoltzTraP2, band interpolation and Boltzmann transport (4 atoms, 4 bands, 5,566 irreducible k-points): 2.9 min on 32 vCPUs (AMD EPYC).", "Together these used 1.8 vCPU-hours."]}}